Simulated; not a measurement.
{"formula": "Ag2ZnGeS4", "space_group": "Pmn2_1", "property": "refractive index and optical absorption", "method": {"name": "r²SCAN by independent particles, moved to HSE06's gap, without excitons, local fields, phonons or spin–orbit coupling", "program": "dft", "known_error": "In our tests on 54 crystals with direct gaps over 1.2 eV, it missed the refractive index measured below the gap by 3% on average, while Abbe numbers were about a quarter too high, and absorption near the edge was often only half the measured."}, "notes": ["The onsets share the error of HSE06's gap. In our tests on 80 compounds of Cu or Ag, HSE06 missed the measured gap by 0.35 eV on average, and was usually too narrow.", "The remaining notes are on the crystal's structure and ground state.", "r²SCAN puts Cu's and Ag's filled d levels too high, so such a compound's gap is typically 0.6 to 1.1 eV too narrow, and can close."], "caution": "Some of these results are doubtful; see the notes after them.", "values": {"refractive_index_at_long_wavelengths": 2.45, "electronic_permittivity": 6.01, "refractive_index_at_589_nm": 2.66, "refractive_index_at_589_nm_by_polarisation": {"along a": 2.6, "along b": 2.69, "along c": 2.7}, "birefringence_at_long_wavelengths": 0.092, "birefringence_at_589_nm": 0.107, "abbe_number": null, "onset_of_direct_absorption_at_1_per_μm_eV": 2.07, "onset_above_band_gap_eV": 0.17, "onset_of_direct_absorption_at_10_per_μm_eV": 3.38, "direct_absorption_at_589_nm_per_μm": 1.1, "efficiency_of_an_ideal_solar_cell_0.5_μm_thick_by_direct_absorption_percent": 20.0}, "structure": {"cell": {"a": 7.453, "b": 7.087, "c": 6.503}, "sites": [["Ag", "4b", 0.2415, 0.1664, 0], ["Zn", "2a", 0, 0.3575, 0.479], ["Ge", "2a", 0, 0.6608, 0.9849], ["S", "2a", 0, 0.3776, 0.8409], ["S", "2a", 0, 0.6519, 0.3273], ["S", "4b", 0.2446, 0.8229, 0.8868]], "relaxed_in": "r²SCAN", "starting_structure": "a calculated one from the Alexandria database"}, "ground_state": {"method": "r²SCAN", "program": "dft", "energy_above_hull_meV_per_atom": 13, "magnetic_order": "none"}, "notes_on_the_results": {"notes": ["Every transition is moved up by 0.70 eV, which makes the least direct gap 1.90 eV, as in HSE06. That is also its band gap.", "The transition across r²SCAN's least direct gap, at Γ, is allowed: its Kane energy 2|p|²/m is 1.30 eV, as a mean over polarisations (3.9 along a, 0.00 along b and 0.00 along c).", "Some polarisation reaches 1 per μm at 1.92 eV, and at 2.32 eV all of them do, a spread of 0.41 eV. By axis, it is first reached at 1.92 eV along a, 2.32 eV along b and 2.25 eV along c.", "Up to 9 eV, the mean ε₂, smoothed, has peaks of 7.4 at 5.8 eV and 7.9 at 7.4 eV.", "Light of 589 nm lies above the direct gap, so the index there is the real part of a complex one, which we haven't tested and which can change fast with the wavelength. The mean index rises by 0.0963 from 656 to 486 nm, for an Abbe number of 17.3, which doesn't count, since the crystal absorbs at or near those wavelengths.", "Sunlight (AM1.5G) offers 17.0 mA/cm² above the band gap of 1.90 eV, of which a film 500 nm thick on a mirror, with no reflection at its front, absorbs 13.7. With only the radiative loss of a perfect absorber with that gap, a film's efficiency would be 20.0%.", "The remaining notes are on the crystal's structure and ground state.", "The crystal lies 13 meV per atom above another structure of this formula, one from the Materials Project in space group I-4."]}, "run_times": {"this_property": ["HSE06 single point (16 atoms, 54 k-points): 2.7 min on 16 vCPUs (AMD EPYC).", "r²SCAN single point with independent-particle optics, 2 runs (16 atoms, 54 k-points): 35 s (1 k-point for the optics, 24 empty bands) and 8.9 min (65 empty bands) on 4 vCPUs (AMD EPYC).", "Together these used 81 vCPU-minutes."]}}